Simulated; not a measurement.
{"formula": "Y2C", "space_group": "R-3m", "property": "relaxed structure and ground state", "method": {"name": "SCAN", "program": "VASP 6.6.1", "in_general": "The crystal is relaxed with density functional theory in VASP, a plane-wave PAW code, using SCAN, a meta-GGA functional, with spin. DFT starts from a learned potential's guess (PET-MAD or PET-OMat) where that lies near the starting structure, and from the starting structure too where the guess goes far. A few collinear magnetic orders are tried wherever a moment survives, and the relaxation keeps the starting symmetry unless such an order lowers it. All this is at 0 K, for perfectly ordered crystals, without zero-point energy, spin–orbit coupling, a Hubbard U or long-range dispersion forces. VASP gives the energies, forces and stresses, and our own optimiser moves the atoms and the cell, with the stress corrected for the finite cutoff."}, "structure": {"cell": {"a": 3.614, "c": 18.365}, "sites": [["Y", "6c", 0, 0, 0.2604], ["C", "3a", 0, 0, 0]], "relaxed_in": "SCAN", "starting_structure": "a measured one from the Crystallography Open Database", "before_relaxation": {"space_group": "R-3m", "cell": {"a": 3.625, "c": 17.964}, "sites": [["Y", "6c", 0, 0, 0.2579], ["C", "3a", 0, 0, 0]]}}, "values": {"volume_Å3_per_atom": 23.08, "density_g_per_cm3": 4.55, "formation_energy_eV_per_atom": -0.408, "band_gap_eV": 0.0, "magnetic_order": "ferromagnetic", "net_spin_moment_μB_per_formula_unit": 0.34, "largest_atomic_spin_moment_μB": 0.03}, "measured": ["Measured at an unlisted temperature: a = 3.625 Å and c = 17.964 Å (Maehlen et al., Journal of Alloys and Compounds 351, 151, 2003; COD 1531888). The relaxed volume is 1.6% larger. In the measured cell, the relaxed fractional coordinates put every atom within 0.05 Å of its measured place."], "notes_on_the_results": {"notes": ["Relaxed Y₂C: space group R-3m, 3 atoms in the primitive cell, 23.08 Å³ per atom, 4.55 g/cm³", "Neighbours: Y has 3 C at 2.48 Å and 9 Y (3 at 3.40 and 6 at 3.61 Å). C has 6 Y at 2.48 Å [CY₆ octahedron, angles 86 to 94°].", "The strongest bonds, judged by their lengths, form layers, and the shortest contact between those is Y–Y at 4.02 Å.", "Formation energy: −0.408 eV per atom, from hcp Y (space group P6_3/mmc, ferromagnetic in SCAN, unlike the real metal) and graphite (space group P6_3/mmc).", "Magnetism: undecided, since no order with opposed spins was tried. The results here are for parallel spins, which make it ferromagnetic, with a net moment of 0.34 μB per formula unit (μ₀M = 0.056 T). It lies between the atoms. DFT often gives a metal weak moments that the real one lacks, so these may not be real.", "This is the lowest state found from two collinear starts. On the structure relaxed from parallel spins, rougher runs with fewer k-points give the states these energies in meV per Y: parallel, 0; no moments, +16.8. With each relaxed and with the full k-points, the best other state lies 16.1 meV per Y higher. Most of the moment lies outside the spheres of the atoms that count as magnetic, so these energies aren't couplings between those atoms' spins, and aren't counted as such.", "Band gap (SCAN): none, so it is a metal. The density of states at the Fermi level, averaged over about 0.1 eV, is 0.42 per eV per atom. Its spin polarisation is 4%, in favour of the minority spin."]}, "run_times": {"this_calculation": ["VASP, SCAN single point, 3 runs (3 atoms, light settings): from 34 s (432 k-points) to 71 s (432 k-points, spin-polarised) on 4 vCPUs (AMD EPYC), summing to 2.9 min.", "The learned potential PET-OMat, finite-difference Hessian to precondition DFT's relaxation, 4 runs (3 atoms): 11 to 14 s each on 4 vCPUs (AMD EPYC), summing to 50 s.", "VASP, SCAN relaxation, 3 runs (3 atoms): from 3.5 min (338 k-points, spin-polarised, 4 steps) to 10 min (1,728 k-points, spin-polarised, 3 steps) on 16 vCPUs, summing to 19 min.", "VASP, SCAN relaxation (3 atoms, 256 k-points, 3 steps): 2.2 min on 4 vCPUs (AMD EPYC).", "VASP, SCAN single point with band energies (3 atoms, 1,728 k-points, bands at 180 k-points, spin-polarised): 5.0 min on 16 vCPUs (AMD EPYC).", "Together these used 6.8 vCPU-hours."]}}